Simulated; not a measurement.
{"material": "amorphous SiO₂/largely crystalline HfO₂ with an oxide layer of 75% Ti and 25% Yb", "family": "dipole layers between amorphous silica and largely crystalline hafnia", "design": {"dopant": "Ti", "codopant": "Yb", "share": 25}, "added_cations_1e14_per_cm2": {"Ti": 5.44, "Yb": 1.81}, "method": "Learned potentials made this structure. NEP89 quenched the two films, and PET-MAD relaxed them, and then, with every mass set to 25 u, melted the middle of the stack at 5000 K, held it at 3200 K for 4.5 ps, cooled it to 1400 K in 9 ps and then to 100 K, and relaxed it. r²SCAN in VASP at 420 eV (PAW, Γ point, dipole correction) then relaxed it for up to 12 steps, towards 0.12 eV/Å. Atoms tagged 0 stayed where the potentials put them, and those tagged 2 moved as one body. A threshold shift is the vacuum step of a blank, which is the same stack with a layer of HfO₂, less this stack's. The learned potential is poor for open 4f shells, so it melted Lu in place of Yb, and only the DFT relaxation tells the two apart. There Yb is trivalent, with its 4f electrons held in the core, so their levels are left out of the gap. Our DFT code has no PAW file of Eu, Gd or Yb with 4f in the core, so VASP calculated these cells. The undoped ones are our DFT code's.", "check_against_measurements": "This method missed its check: for six elements, differences between mean shifts were 0.32 V off, where 0.25 was allowed and predicting no change gives 0.44. That supports a large change's direction, and not its size. The other quantities are unchecked. Measured with Ti alone, in other stacks: about +0.25 V for 1 nm of its oxide (Maeng et al., Applied Physics Letters 96, 082905, 2010). No measured shift was compared for Yb.", "limits": "There is no silicon channel, gate metal or fixed charge, and the layer was put at the interface by hand. The potentials have no explicit long-range electrostatics. PET-MAD's energies favour large dipoles more than r²SCAN's do, so it probably exaggerates differences between layers. The slab's free faces can set its gap. The melt's height is fixed by an assumed volume for each oxide, which the added thickness mostly repeats.", "note": "This is one small glass. Its step scatters from glass to glass by 0.6 to 1.2 V, depending on the layer, so only the mean of many is a prediction. A state's shares are of its weight inside VASP's PAW spheres, and another division would give other shares.", "zero_of_the_shifts": "The blank only adds HfO₂ to HfO₂, which should shift nothing, yet its vacuum step lies 0.26 ± 0.05 V from that of the stack with no layer, for an unknown cause. So the zero of these shifts is unsure by about that much, and those from the blank were mostly more negative than the measured ones. This layer's mean shift is negative from the blank and positive from the stack with no layer, so the calculation doesn't show which way it moves a threshold.", "threshold_shift_of_all_cells_V": {"mean": -0.087, "standard_error": 0.07, "cells": 126, "mean_from_the_stack_with_no_layer": 0.182}, "r2SCAN": {"vacuum_step_hafnia_less_silica_eV": -0.994, "slab_gap_eV": 2.675, "highest_filled_state_shares": {"O": 0.92, "Si": 0.0, "Hf": 0.04, "Ti": 0.04, "Yb": 0.0}, "lowest_empty_state_shares": {"O": 0.1, "Si": 0.0, "Hf": 0.03, "Ti": 0.86, "Yb": 0.0}, "threshold_shift_V": -1.009, "largest_force_left_eV_per_angstrom": 0.11, "dopants": {"Ti": {"effective_coordination_number": 4.66, "oxygen_bond_angstrom": 1.891, "share_of_its_oxygens_on_Si": 0.33, "share_of_its_oxygens_on_Hf": 0.62}, "Yb": {"effective_coordination_number": 4.56, "oxygen_bond_angstrom": 2.205, "share_of_its_oxygens_on_Si": 0.6, "share_of_its_oxygens_on_Hf": 0.4}}, "Si_O_Si_bridges": 41, "oxygens_on_one_Si": 14, "O_O_bonds": 0}, "structure_from_the_learned_potentials": {"cell_angstrom": [10.5, 10.5, 30.0], "elements": "O O Si O Si Si Si O O O O Si O O O O O O O Si O Si O Si O Si Si O O Si O Si O O O O O Si O O Si O Si Si O O Si O O O O Si Si O O O Si O Si O O O O O O O O Si O Si Si O Hf O O Hf O Hf O O Hf O Hf O O O O O Hf Hf O O Hf O O O O Hf O O Hf O O O O O O O Hf Hf O O O O Hf O Hf O Hf Hf O O Hf Hf Hf O O Hf O O Hf O Hf O O O O Hf O Hf O O O O O Ti Yb O O O O O O Ti O Yb O Ti O O Ti Ti Ti O O O O", "tags": "01110001101101101001010101101101101111000100010111111011000110001001110122111111122221211221121121211211112212212122222112221121222221112211212111111111111111111111111", "positions_angstrom": [[1.367, 3.552, 9.329], [0.498, 6.369, 13.834], [6.832, 4.936, 9.852], [1.765, 2.541, 16.304], [2.68, 0.043, 7.534], [1.785, 3.06, 7.833], [7.221, 2.867, 6.218], [4.497, 9.895, 13.35], [8.733, 9.767, 11.345], [1.906, 1.447, 7.766], [6.624, 8.223, 11.482], [5.359, 7.198, 11.524], [5.672, 4.278, 8.921], [0.044, 7.909, 11.707], [5.008, 6.586, 12.988], [3.459, 10.0, 8.88], [2.598, 1.919, 14.116], [0.466, 3.497, 6.908], [2.461, 7.602, 8.859], [1.126, 2.406, 14.809], [6.526, 1.433, 5.816], [0.385, 7.873, 13.283], [8.234, 2.994, 7.57], [7.204, 9.598, 10.867], [9.153, 5.465, 6.84], [4.953, 5.141, 13.742], [9.237, 8.441, 15.655], [6.089, 9.77, 7.05], [6.263, 0.259, 11.439], [5.484, 0.536, 12.829], [8.081, 5.749, 9.158], [10.378, 9.426, 11.111], [10.074, 2.864, 11.12], [5.876, 3.805, 6.431], [0.356, 0.062, 12.114], [4.921, 5.319, 15.387], [5.893, 5.929, 10.705], [1.09, 3.452, 10.903], [10.291, 7.312, 8.153], [7.688, 7.738, 7.628], [4.943, 3.433, 7.741], [7.908, 9.386, 15.643], [8.811, 6.591, 7.961], [9.366, 3.856, 6.688], [3.839, 0.305, 6.386], [4.028, 8.01, 10.964], [5.399, 0.698, 6.783], [1.098, 4.886, 11.678], [9.215, 4.798, 12.688], [3.684, 4.263, 13.189], [5.022, 2.676, 15.157], [0.279, 4.97, 13.095], [8.733, 3.487, 11.847], [5.242, 8.067, 8.84], [7.56, 3.831, 10.792], [10.426, 1.392, 14.722], [3.756, 8.474, 9.412], [8.5, 3.417, 5.298], [6.584, 8.789, 8.218], [4.684, 1.92, 12.519], [0.809, 3.803, 14.07], [1.533, 9.385, 7.237], [3.312, 3.668, 7.531], [7.314, 9.8, 9.267], [6.301, 4.261, 13.448], [0.505, 9.265, 9.63], [5.182, 1.82, 7.973], [9.336, 5.86, 17.226], [8.253, 2.398, 12.958], [3.316, 2.713, 12.848], [1.046, 8.33, 8.416], [2.291, 2.602, 11.599], [8.551, 9.814, 23.168], [5.053, 0.749, 24.695], [8.387, 7.216, 20.464], [10.186, 8.23, 20.562], [3.442, 5.778, 19.96], [4.316, 4.019, 19.325], [8.498, 4.429, 21.047], [5.674, 7.196, 20.214], [10.321, 3.108, 20.677], [10.298, 5.682, 22.886], [1.546, 4.562, 23.172], [3.301, 0.426, 22.883], [3.299, 5.673, 22.877], [1.472, 7.293, 20.388], [10.301, 0.431, 22.875], [0.036, 8.966, 16.362], [1.487, 5.544, 19.237], [6.8, 7.149, 24.268], [1.548, 0.748, 24.696], [2.771, 7.023, 17.657], [6.777, 8.901, 20.49], [1.546, 3.19, 24.646], [3.265, 9.176, 19.202], [7.537, 9.098, 18.564], [5.045, 3.191, 24.65], [3.679, 1.37, 16.272], [3.298, 3.147, 22.69], [6.76, 0.457, 20.036], [6.584, 2.338, 20.591], [8.548, 6.001, 24.702], [2.596, 0.919, 18.15], [10.439, 3.869, 18.836], [1.181, 4.591, 21.024], [1.674, 9.841, 21.143], [10.299, 8.404, 22.689], [6.799, 8.403, 22.685], [7.19, 5.622, 20.023], [10.3, 7.152, 24.274], [5.05, 6.0, 24.691], [4.504, 2.788, 17.556], [10.301, 3.155, 22.688], [5.59, 4.442, 20.904], [3.3, 7.146, 24.264], [3.3, 8.399, 22.681], [10.301, 1.898, 24.27], [6.801, 0.43, 22.878], [6.801, 1.896, 24.273], [3.042, 0.461, 20.194], [5.579, 8.137, 17.1], [8.551, 0.748, 24.696], [1.55, 9.813, 23.167], [3.3, 1.896, 24.274], [8.789, 0.232, 19.01], [1.308, 1.835, 20.1], [8.549, 8.443, 24.641], [3.586, 7.766, 20.57], [5.049, 8.441, 24.639], [8.552, 3.19, 24.643], [5.049, 4.558, 23.171], [6.801, 5.678, 22.88], [8.55, 4.565, 23.173], [4.514, 2.068, 20.251], [8.705, 9.706, 21.036], [10.114, 1.601, 17.841], [1.552, 8.442, 24.64], [5.051, 9.812, 23.167], [4.843, 9.567, 21.087], [8.597, 3.077, 17.719], [1.552, 6.0, 24.697], [5.234, 0.219, 16.521], [6.795, 3.151, 22.692], [3.727, 7.584, 15.188], [10.433, 9.454, 19.028], [3.237, 9.07, 14.435], [9.204, 0.393, 13.437], [8.84, 6.936, 16.106], [7.731, 0.988, 17.477], [9.598, 4.414, 16.532], [0.004, 6.516, 18.171], [8.69, 2.048, 20.005], [7.291, 3.312, 16.005], [5.574, 3.901, 16.621], [2.43, 3.862, 18.562], [1.679, 8.983, 17.617], [6.74, 3.405, 18.863], [1.275, 2.336, 18.195], [6.649, 0.838, 13.937], [9.59, 8.596, 14.012], [6.742, 2.71, 14.307], [6.68, 9.759, 16.977], [4.385, 6.868, 16.783], [1.755, 8.641, 13.543], [2.684, 10.088, 15.854], [8.074, 5.417, 18.21], [5.126, 5.283, 17.857]]}, "structure_after_r2SCAN": {"cell_angstrom": [10.5, 10.5, 30.0], "elements": "O O Si O Si Si Si O O O O Si O O O O O O O Si O Si O Si O Si Si O O Si O Si O O O O O Si O O Si O Si Si O O Si O O O O Si Si O O O Si O Si O O O O O O O O Si O Si Si O Hf O O Hf O Hf O O Hf O Hf O O O O O Hf Hf O O Hf O O O O Hf O O Hf O O O O O O O Hf Hf O O O O Hf O Hf O Hf Hf O O Hf Hf Hf O O Hf O O Hf O Hf O O O O Hf O Hf O O O O O Ti Yb O O O O O O Ti O Yb O Ti O O Ti Ti Ti O O O O", "tags": "01110001101101101001010101101101101111000100010111111011000110001001110122111111122221211221121121211211112212212122222112221121222221112211212111111111111111111111111", "positions_angstrom": [[1.367, 3.552, 9.329], [0.68, 6.566, 13.863], [6.818, 4.969, 9.873], [1.93, 2.874, 16.351], [2.68, 0.043, 7.534], [1.785, 3.06, 7.833], [7.221, 2.867, 6.218], [4.639, 10.12, 13.428], [8.792, 9.797, 11.344], [1.906, 1.447, 7.766], [6.639, 8.309, 11.458], [5.386, 7.283, 11.519], [5.672, 4.278, 8.921], [0.196, 8.075, 11.796], [5.087, 6.745, 13.011], [3.459, 10.0, 8.88], [2.753, 2.144, 14.171], [0.466, 3.497, 6.908], [2.461, 7.602, 8.859], [1.294, 2.649, 14.859], [6.526, 1.433, 5.816], [0.544, 8.09, 13.367], [8.234, 2.994, 7.57], [7.26, 9.677, 10.881], [9.153, 5.465, 6.84], [5.059, 5.328, 13.798], [9.449, 8.823, 15.74], [6.089, 9.77, 7.05], [6.404, 0.381, 11.505], [5.62, 0.754, 12.873], [8.081, 5.749, 9.158], [10.431, 9.534, 11.117], [10.142, 3.05, 11.184], [5.876, 3.805, 6.431], [0.39, 0.248, 12.039], [5.04, 5.585, 15.43], [5.877, 5.993, 10.691], [1.166, 3.594, 10.923], [10.291, 7.312, 8.153], [7.688, 7.738, 7.628], [4.943, 3.433, 7.741], [8.184, 9.856, 15.708], [8.811, 6.591, 7.961], [9.366, 3.856, 6.688], [3.839, 0.305, 6.386], [4.034, 8.07, 10.971], [5.399, 0.698, 6.783], [1.202, 5.058, 11.653], [9.334, 5.045, 12.678], [3.806, 4.44, 13.233], [5.197, 2.937, 15.257], [0.41, 5.187, 13.09], [8.817, 3.701, 11.908], [5.242, 8.067, 8.84], [7.592, 3.94, 10.873], [10.619, 1.595, 14.746], [3.756, 8.474, 9.412], [8.5, 3.417, 5.298], [6.584, 8.789, 8.218], [4.791, 2.102, 12.503], [0.914, 4.009, 14.072], [1.533, 9.385, 7.237], [3.312, 3.668, 7.531], [7.314, 9.8, 9.267], [6.429, 4.471, 13.511], [0.505, 9.265, 9.63], [5.182, 1.82, 7.973], [9.54, 6.304, 17.37], [8.409, 2.636, 13.069], [3.435, 2.898, 12.865], [1.046, 8.33, 8.416], [2.389, 2.787, 11.631], [8.812, 10.342, 23.252], [5.314, 1.277, 24.779], [8.66, 7.753, 20.604], [10.463, 8.772, 20.682], [3.704, 6.262, 20.057], [4.559, 4.501, 19.412], [8.772, 4.957, 21.157], [5.935, 7.713, 20.325], [10.553, 3.653, 20.758], [10.56, 6.21, 22.97], [1.808, 5.091, 23.256], [3.562, 0.954, 22.968], [3.56, 6.201, 22.961], [1.727, 7.82, 20.421], [10.562, 0.959, 22.96], [0.289, 9.31, 16.401], [1.761, 6.039, 19.309], [7.062, 7.677, 24.352], [1.81, 1.276, 24.78], [3.016, 7.433, 17.772], [7.024, 9.426, 20.606], [1.807, 3.718, 24.73], [3.496, 9.655, 19.304], [7.765, 9.563, 18.679], [5.307, 3.719, 24.734], [3.874, 1.717, 16.422], [3.56, 3.675, 22.774], [7.019, 0.952, 20.134], [6.812, 2.825, 20.673], [8.809, 6.53, 24.786], [2.805, 1.389, 18.27], [10.702, 4.356, 18.914], [1.428, 5.11, 21.104], [1.89, 10.354, 21.229], [10.56, 8.933, 22.773], [7.061, 8.931, 22.769], [7.462, 6.178, 20.204], [10.562, 7.68, 24.358], [5.311, 6.528, 24.775], [4.651, 3.203, 17.656], [10.562, 3.683, 22.772], [5.862, 4.938, 20.976], [3.562, 7.674, 24.349], [3.561, 8.927, 22.765], [10.563, 2.426, 24.354], [7.063, 0.958, 22.962], [7.062, 2.424, 24.358], [3.262, 0.96, 20.265], [5.823, 8.512, 17.115], [8.812, 1.276, 24.78], [1.811, 10.341, 23.251], [3.562, 2.424, 24.358], [9.023, 0.732, 19.115], [1.516, 2.34, 20.189], [8.811, 8.971, 24.726], [3.848, 8.26, 20.66], [5.31, 8.969, 24.723], [8.813, 3.718, 24.728], [5.311, 5.086, 23.255], [7.062, 6.206, 22.964], [8.812, 5.093, 23.258], [4.747, 2.548, 20.348], [8.966, 10.237, 21.127], [10.295, 2.096, 17.945], [1.813, 8.97, 24.724], [5.312, 10.34, 23.252], [5.097, 10.073, 21.181], [8.768, 3.536, 17.833], [1.813, 6.529, 24.782], [5.441, 0.628, 16.768], [7.056, 3.679, 22.777], [3.891, 7.883, 15.237], [10.643, 9.937, 19.098], [3.358, 9.388, 14.543], [9.361, 0.629, 13.472], [8.981, 7.37, 16.275], [7.951, 1.404, 17.57], [9.741, 4.858, 16.648], [0.267, 6.968, 18.227], [8.908, 2.587, 20.066], [7.47, 3.663, 16.101], [5.742, 4.249, 16.693], [2.672, 4.347, 18.649], [1.868, 9.34, 17.735], [6.896, 3.8, 18.909], [1.48, 2.836, 18.278], [6.757, 1.098, 13.996], [9.75, 8.828, 14.087], [6.916, 2.964, 14.418], [6.939, 10.188, 17.083], [4.61, 7.246, 16.84], [1.87, 8.925, 13.649], [2.924, 10.424, 16.007], [8.331, 5.867, 18.421], [5.349, 5.689, 17.9]]}, "run_times": ["melt and quench of 2 cells with the learned potential PET-MAD, 64 runs (167 atoms): 2,597 to 5,814 s each on 4 vCPUs (AMD EPYC, Intel Xeon).", "r²SCAN relaxation in VASP, 128 runs (167 atoms): 1,083 to 16,173 s each on 16 vCPUs (AMD EPYC, Intel Xeon).", "HSE06 single point in VASP, 4 runs (167 atoms): 1,856 to 2,210 s each on 16 vCPUs (AMD EPYC, Intel Xeon)."]}